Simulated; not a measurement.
{"formula": "KLiMnBr4", "space_group": "P2_1/m", "property": "Bader charges", "method": {"name": "r²SCAN+U+rVV10 (U = 1.7 eV on Mn), with Bader's analysis of the density", "program": "our DFT code", "known_error": "In our tests on over 100 crystals, our DFT code's and VASP's mean charges of an element differed by 0.01 e in the median, and by about 0.3 e at most, in perchlorates, where our DFT code's match a calculation with all the electrons."}, "notes": ["A Bader charge is not an oxidation state: in a salt it's usually smaller, and in an alloy it also counts how the atoms share the space.", "Our own script averages the atoms' charges, and gives any maximum of the density on a bond between two like atoms of a non-metal or metalloid to those atoms.", "The remaining notes are on the crystal's structure and ground state.", "In our tests on five chlorides and bromides, the gap in r²SCAN with a U was up to 1.5 eV too narrow.", "r²SCAN+U+rVV10 can choose the wrong magnetic order, or give one to a crystal that really has none."], "caution": "The crystal's structure or ground state is in some doubt; see the notes after the results.", "structure": {"cell": {"a": 6.56, "b": 7.445, "c": 8.567, "beta": 101.91}, "sites": [["K", "2e", 0.2097, 0.25, 0.0674], ["Li", "2e", 0.3029, 0.25, 0.6597], ["Mn", "2e", 0.7978, 0.25, 0.6518], ["Br", "2e", 0.485, 0.25, 0.4292], ["Br", "2e", 0.6196, 0.25, 0.8916], ["Br", "4f", 0.0633, 0.0017, 0.7254]], "relaxed_in": "r²SCAN+U+rVV10 (U = 1.7 eV on Mn)", "starting_structure": "a calculated one from the Alexandria database"}, "values": {"mean_charges_e": {"K": 0.86, "Li": 0.9, "Mn": 1.3, "Br": -0.77}, "mean_basin_volumes_Å3": {"K": 22.4, "Li": 3.9, "Mn": 14.7, "Br": 40.9}}, "ground_state": {"method": "r²SCAN+U+rVV10", "program": "our DFT code", "energy_above_hull_meV_per_atom": 74, "magnetic_order": "antiferromagnetic"}, "notes_on_the_results": {"notes": ["The remaining notes are on the crystal's structure and ground state.", "The crystal's relaxation moved far from the starting structure."]}, "run_times": {"this_property": ["Our DFT code, r²SCAN+U+rVV10 single point with Bader charges (14 atoms, 90 k-points, spin-polarised): 58 s on 16 vCPUs (Intel Xeon)."]}}